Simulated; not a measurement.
{"formula": "HgMnBr3", "space_group": "C2/m", "property": "altermagnetism and spin splitting", "method": {"name": "r²SCAN+U+rVV10 (U = 1.7 eV on Mn)", "program": "dft", "known_error": "Its classing of a given order agreed with a second analysis for all 137 antiferromagnets in our tests, so it is as sure as the calculated order and structure."}, "notes": ["The values leave out spin–orbit coupling.", "The remaining notes are on the crystal's structure and ground state.", "In our tests on five chlorides and bromides, the gap in r²SCAN with a U was up to 1.5 eV too narrow.", "r²SCAN+U+rVV10 can choose the wrong magnetic order, or give one to a crystal that really has none."], "values": {"is_altermagnet": false, "largest_spin_moment_within_a_sphere_μB": 4.51}, "structure": {"cell": {"a": 12.132, "b": 5.484, "c": 8.393, "beta": 96.06}, "sites": [["Hg", "4i", 0.0953, 0, 0.445], ["Mn", "4i", 0.3581, 0, 0.0645], ["Br", "4i", 0.151, 0, 0.931], ["Br", "4i", 0.2955, 0, 0.3658], ["Br", "4i", 0.4406, 0, 0.7856]], "relaxed_in": "r²SCAN+U+rVV10 (U = 1.7 eV on Mn)", "starting_structure": "a calculated one from the Alexandria database"}, "ground_state": {"method": "r²SCAN+U+rVV10", "program": "dft", "energy_above_hull_meV_per_atom": 25, "magnetic_order": "antiferromagnetic"}, "notes_on_the_results": {"notes": ["In the calculated order, spins are parallel out to 3.72 Å, and opposed in half of the Mn–Mn pairs at 3.87 Å and in all at 5.48 Å. The real crystal's pattern can be another.", "It isn't an altermagnet, since a translation takes one spin's atoms to the other's, which makes the two spins' bands the same at every k-point. None of the orders that were searched is one."]}}